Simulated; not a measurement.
{"material": "amorphous SiO₂/largely crystalline HfO₂ with an oxide layer of 75% La and 25% Nb", "family": "dipole layers between amorphous silica and largely crystalline hafnia", "design": {"dopant": "Nb", "codopant": "La", "share": 75}, "added_cations_1e14_per_cm2": {"La": 5.44, "Nb": 1.81}, "method": "Learned potentials made this structure. NEP89 quenched the two films, and PET-MAD relaxed them, and then, with every mass set to 25 u, melted the middle of the stack at 5000 K, held it at 3200 K for 4.5 ps, cooled it to 1400 K in 9 ps and then to 100 K, and relaxed it. r²SCAN at 500 eV (PAW, Γ point, dipole correction) then relaxed it for up to 12 steps, towards 0.12 eV/Å. Atoms tagged 0 stayed where the potentials put them, and those tagged 2 moved as one body. The undoped stacks' and crystalline oxides' values were calculated beforehand in the DFT code, with the same PAW files. A threshold shift is the vacuum step of a blank, which is the same stack with a layer of HfO₂, less this stack's.", "check_against_measurements": "This method missed its check: for six elements, differences between mean shifts were 0.32 V off, where 0.25 was allowed and predicting no change gives 0.44. That supports a large change's direction, and not its size. The other quantities are unchecked. No measured shift was compared for Nb.", "limits": "There is no silicon channel, gate metal or fixed charge, and the layer was put at the interface by hand. The potentials have no explicit long-range electrostatics. PET-MAD's energies favour large dipoles more than r²SCAN's do, so it probably exaggerates differences between layers. The slab's free faces can set its gap. The melt's height is fixed by an assumed volume for each oxide, which the added thickness mostly repeats.", "note": "This is one small glass. Its step scatters from glass to glass by 0.6 to 1.2 V, depending on the layer, so only the mean of many is a prediction. A state's shares are as the DFT code divides it among the atoms, and another division would give other shares.", "zero_of_the_shifts": "The blank only adds HfO₂ to HfO₂, which should shift nothing, yet its vacuum step lies 0.26 ± 0.05 V from that of the stack with no layer, for an unknown cause. So the zero of these shifts is unsure by about that much, and those from the blank were mostly more negative than the measured ones.", "threshold_shift_of_all_cells_V": {"mean": -0.548, "standard_error": 0.065, "cells": 128, "mean_from_the_stack_with_no_layer": -0.283}, "r2SCAN": {"vacuum_step_hafnia_less_silica_eV": -1.793, "slab_gap_eV": 4.021, "highest_filled_state_shares": {"Si": 0.01, "O": 0.94, "Hf": 0.0, "La": 0.01, "Nb": 0.03}, "lowest_empty_state_shares": {"Si": 0.0, "O": 0.41, "Hf": 0.58, "La": 0.01, "Nb": 0.0}, "threshold_shift_V": -0.139, "largest_force_left_eV_per_angstrom": 0.209, "dopants": {"La": {"effective_coordination_number": 5.38, "oxygen_bond_angstrom": 2.424, "share_of_its_oxygens_on_Si": 0.42, "share_of_its_oxygens_on_Hf": 0.46}, "Nb": {"effective_coordination_number": 4.04, "oxygen_bond_angstrom": 1.883, "share_of_its_oxygens_on_Si": 0.11, "share_of_its_oxygens_on_Hf": 0.22}}, "Si_O_Si_bridges": 43, "oxygens_on_one_Si": 11, "O_O_bonds": 0}, "structure_from_the_learned_potentials": {"cell_angstrom": [10.5, 10.5, 30.0], "elements": "Si O O O O Si Si O O O Si O Si O O Si Si O Si Si O O O O O O O Si O O Si O O O O O O O Si O Si Si O O Si O Si O O O O Si O O O O Si O O O Si O O Si O O Si O O Si Si Si O Hf Hf O O O O O O O O Hf O Hf O O O O O Hf O Hf O Hf O O O O O Hf Hf O O Hf Hf O O O O O Hf Hf O O O O Hf Hf O O O O Hf Hf O O O O Hf Hf O O Hf Hf O Hf Hf O O O Hf O O La Nb La La O O O O O O O La O La O La Nb O O O O", "tags": "0000010110110111001010101011001011000011011001010110110111100001101001002212221211111122212121211221211122121112221111221221121112222221122122111111111111111111111111", "positions_angstrom": [[2.89, 8.423, 6.007], [7.888, 6.806, 6.355], [8.286, 2.009, 7.334], [9.665, 8.575, 5.859], [4.387, 8.602, 5.432], [6.354, 2.203, 12.344], [6.776, 9.222, 8.889], [4.166, 3.367, 10.032], [10.259, 4.013, 12.695], [8.072, 8.752, 8.025], [9.298, 9.743, 18.953], [10.481, 5.824, 10.822], [1.938, 3.24, 7.074], [6.394, 8.485, 12.078], [5.398, 6.11, 11.672], [8.999, 5.573, 10.164], [1.843, 8.073, 8.548], [3.144, 2.26, 6.595], [6.404, 7.154, 11.04], [1.388, 6.0, 6.549], [6.261, 2.116, 10.727], [4.971, 0.527, 5.842], [0.422, 8.214, 12.456], [1.742, 9.541, 5.65], [8.651, 4.041, 10.59], [8.966, 5.626, 8.544], [7.944, 6.589, 10.854], [9.145, 3.137, 11.83], [0.643, 9.047, 8.007], [0.4, 2.81, 6.77], [0.466, 1.109, 10.309], [2.182, 4.626, 6.311], [2.752, 9.457, 12.308], [7.865, 2.718, 12.71], [7.006, 9.18, 5.597], [5.868, 2.868, 6.286], [1.496, 6.551, 8.08], [10.315, 5.756, 6.251], [1.503, 8.983, 11.454], [7.259, 10.136, 10.174], [8.16, 8.385, 6.43], [7.228, 9.848, 11.797], [6.431, 0.522, 12.661], [10.125, 0.452, 6.379], [8.85, 5.644, 6.92], [2.002, 1.652, 10.37], [0.329, 9.528, 6.469], [1.999, 8.111, 10.146], [4.987, 1.571, 8.346], [9.943, 1.849, 11.317], [1.758, 5.769, 13.012], [9.874, 1.693, 7.351], [8.647, 9.684, 12.569], [3.231, 9.743, 15.93], [2.157, 7.042, 5.572], [6.113, 7.897, 9.623], [9.638, 8.65, 13.37], [2.012, 4.137, 11.174], [9.556, 1.626, 14.707], [5.635, 9.435, 7.762], [4.702, 1.822, 6.753], [6.578, 3.609, 8.648], [3.113, 8.473, 7.624], [0.889, 5.011, 11.914], [3.404, 5.382, 16.076], [1.97, 3.516, 8.659], [2.574, 3.135, 10.079], [10.328, 1.296, 8.836], [8.047, 4.34, 6.456], [5.5, 2.681, 9.443], [7.188, 3.207, 7.178], [5.518, 9.542, 6.148], [3.548, 2.165, 22.741], [0.047, 0.695, 24.134], [1.771, 7.496, 19.141], [7.043, 2.164, 22.745], [5.293, 4.652, 24.51], [5.298, 7.093, 24.561], [2.108, 0.906, 20.606], [5.299, 9.902, 24.507], [8.811, 0.243, 20.25], [5.148, 8.433, 17.301], [10.361, 8.396, 18.812], [3.467, 9.838, 20.435], [1.899, 5.967, 20.59], [0.217, 4.699, 20.298], [0.044, 4.693, 22.553], [0.042, 7.416, 22.748], [0.053, 9.944, 22.549], [2.876, 9.346, 18.588], [1.8, 9.899, 24.504], [9.081, 6.824, 18.314], [3.545, 4.693, 22.555], [3.943, 5.506, 20.428], [0.046, 2.167, 22.747], [7.154, 4.274, 20.419], [1.975, 8.569, 20.898], [3.546, 7.414, 22.751], [8.794, 4.652, 24.509], [0.194, 0.3, 18.83], [7.05, 7.412, 22.742], [3.545, 2.366, 20.224], [3.653, 7.321, 16.465], [1.509, 1.839, 16.188], [1.8, 1.84, 24.557], [3.548, 0.694, 24.132], [4.545, 10.478, 17.315], [8.792, 7.097, 24.568], [3.456, 4.115, 19.17], [8.802, 10.007, 17.416], [9.036, 3.276, 20.984], [3.552, 9.939, 22.55], [7.046, 5.946, 24.137], [8.794, 3.282, 23.036], [5.146, 3.687, 20.982], [0.757, 4.314, 15.404], [4.863, 0.943, 20.888], [9.343, 6.547, 16.333], [7.045, 0.697, 24.136], [8.795, 8.532, 23.033], [3.716, 1.51, 18.42], [1.793, 4.649, 24.509], [8.8, 9.905, 24.501], [3.693, 6.802, 18.823], [6.08, 7.915, 19.017], [1.795, 8.53, 23.033], [8.056, 8.423, 19.394], [0.304, 3.106, 19.008], [3.923, 7.49, 14.508], [5.294, 1.845, 24.563], [5.295, 3.284, 23.035], [5.299, 8.53, 23.034], [1.79, 7.091, 24.563], [7.046, 9.942, 22.552], [0.041, 5.945, 24.139], [6.774, 0.733, 20.336], [1.674, 3.28, 20.999], [1.796, 3.282, 23.033], [3.543, 5.944, 24.14], [7.176, 6.84, 17.47], [8.794, 1.845, 24.562], [7.047, 4.69, 22.554], [0.188, 1.594, 20.327], [5.974, 5.96, 19.953], [6.04, 10.168, 18.848], [1.015, 10.072, 16.706], [0.666, 2.543, 14.609], [4.38, 5.213, 13.517], [7.877, 0.27, 15.461], [6.457, 5.764, 14.778], [6.916, 8.639, 15.036], [8.723, 5.484, 19.783], [10.176, 9.273, 14.768], [0.534, 10.094, 10.775], [5.623, 0.611, 15.828], [5.11, 8.542, 20.79], [0.714, 6.555, 14.913], [1.717, 7.614, 16.882], [2.081, 3.831, 17.289], [5.237, 2.978, 13.125], [4.344, 9.664, 13.86], [7.587, 6.988, 15.42], [0.466, 5.85, 18.566], [6.953, 2.49, 19.537], [1.842, 2.03, 13.413], [8.948, 7.227, 13.836]]}, "structure_after_r2SCAN": {"cell_angstrom": [10.5, 10.5, 30.0], "elements": "Si O O O O Si Si O O O Si O Si O O Si Si O Si Si O O O O O O O Si O O Si O O O O O O O Si O Si Si O O Si O Si O O O O Si O O O O Si O O O Si O O Si O O Si O O Si Si Si O Hf Hf O O O O O O O O Hf O Hf O O O O O Hf O Hf O Hf O O O O O Hf Hf O O Hf Hf O O O O O Hf Hf O O O O Hf Hf O O O O Hf Hf O O O O Hf Hf O O Hf Hf O Hf Hf O O O Hf O O La Nb La La O O O O O O O La O La O La Nb O O O O", "tags": "0000010110110111001010101011001011000011011001010110110111100001101001002212221211111122212121211221211122121112221111221221121112222221122122111111111111111111111111", "positions_angstrom": [[2.89, 8.423, 6.007], [7.888, 6.806, 6.355], [8.286, 2.009, 7.334], [9.665, 8.575, 5.859], [4.387, 8.602, 5.432], [6.429, 2.259, 12.326], [6.776, 9.222, 8.889], [4.183, 3.359, 10.053], [10.34, 4.033, 12.648], [8.072, 8.752, 8.025], [9.392, 10.101, 18.715], [10.439, 5.908, 10.822], [1.938, 3.24, 7.074], [6.413, 8.54, 12.041], [5.352, 6.167, 11.645], [8.976, 5.604, 10.161], [1.843, 8.073, 8.548], [3.144, 2.26, 6.595], [6.383, 7.186, 11.029], [1.388, 6.0, 6.549], [6.322, 2.15, 10.716], [4.971, 0.527, 5.842], [0.465, 8.234, 12.39], [1.742, 9.541, 5.65], [8.655, 4.069, 10.607], [8.966, 5.626, 8.544], [7.907, 6.605, 10.837], [9.192, 3.167, 11.822], [0.643, 9.047, 8.007], [0.4, 2.81, 6.77], [0.476, 1.14, 10.3], [2.182, 4.626, 6.311], [2.756, 9.578, 12.25], [7.953, 2.723, 12.762], [7.006, 9.18, 5.597], [5.868, 2.868, 6.286], [1.496, 6.551, 8.08], [10.315, 5.756, 6.251], [1.531, 9.024, 11.412], [7.274, 10.171, 10.135], [8.16, 8.385, 6.43], [7.284, 9.877, 11.744], [6.533, 0.571, 12.624], [10.125, 0.452, 6.379], [8.85, 5.644, 6.92], [1.981, 1.741, 10.445], [0.329, 9.528, 6.469], [2.039, 8.118, 10.139], [4.987, 1.571, 8.346], [9.944, 1.854, 11.316], [1.75, 5.863, 12.985], [9.874, 1.693, 7.351], [8.709, 9.699, 12.49], [3.337, 9.888, 15.722], [2.157, 7.042, 5.572], [6.092, 7.918, 9.614], [9.657, 8.605, 13.278], [2.038, 4.346, 11.039], [10.104, 1.42, 14.545], [5.635, 9.435, 7.762], [4.702, 1.822, 6.753], [6.578, 3.609, 8.648], [3.113, 8.473, 7.624], [0.908, 5.112, 11.866], [3.198, 5.688, 15.908], [1.97, 3.516, 8.659], [2.582, 3.199, 10.089], [10.328, 1.296, 8.836], [8.047, 4.34, 6.456], [5.509, 2.68, 9.444], [7.188, 3.207, 7.178], [5.518, 9.542, 6.148], [3.653, 2.502, 22.513], [0.152, 1.032, 23.906], [1.848, 7.843, 18.945], [7.148, 2.501, 22.518], [5.397, 4.989, 24.283], [5.403, 7.43, 24.334], [2.215, 1.24, 20.361], [5.404, 10.238, 24.28], [8.923, 0.588, 20.021], [5.242, 8.738, 17.09], [10.439, 8.754, 18.616], [3.581, 10.175, 20.208], [1.999, 6.313, 20.398], [0.324, 5.035, 20.075], [0.149, 5.029, 22.326], [0.147, 7.753, 22.521], [0.158, 10.28, 22.322], [2.992, 9.677, 18.374], [1.905, 10.236, 24.277], [9.152, 7.154, 18.154], [3.65, 5.03, 22.328], [4.038, 5.862, 20.223], [0.15, 2.504, 22.52], [7.247, 4.607, 20.193], [2.085, 8.917, 20.686], [3.65, 7.75, 22.524], [8.898, 4.989, 24.282], [0.276, 0.666, 18.551], [7.155, 7.749, 22.515], [3.669, 2.698, 20.024], [3.702, 7.647, 16.308], [1.911, 1.992, 15.897], [1.904, 2.177, 24.33], [3.653, 1.031, 23.905], [4.61, 10.769, 17.088], [8.896, 7.433, 24.341], [3.564, 4.453, 18.996], [8.86, 10.341, 17.184], [9.144, 3.598, 20.758], [3.656, 10.275, 22.323], [7.151, 6.283, 23.91], [8.899, 3.619, 22.808], [5.257, 4.017, 20.772], [0.678, 4.348, 15.405], [4.979, 1.279, 20.695], [9.339, 6.657, 16.22], [7.149, 1.034, 23.909], [8.9, 8.869, 22.806], [3.844, 1.871, 18.206], [1.898, 4.985, 24.282], [8.904, 10.242, 24.274], [3.773, 7.128, 18.592], [6.166, 8.242, 18.803], [1.9, 8.866, 22.806], [8.128, 8.795, 19.186], [0.424, 3.448, 18.777], [4.079, 7.625, 14.369], [5.398, 2.182, 24.336], [5.4, 3.621, 22.808], [5.403, 8.867, 22.807], [1.894, 7.428, 24.336], [7.151, 10.279, 22.325], [0.146, 6.281, 23.912], [6.867, 1.048, 20.106], [1.776, 3.61, 20.778], [1.901, 3.619, 22.806], [3.648, 6.281, 23.913], [7.23, 7.117, 17.349], [8.898, 2.182, 24.335], [7.152, 5.027, 22.327], [0.292, 1.925, 20.08], [6.059, 6.286, 19.758], [6.052, 10.493, 18.652], [1.012, 10.342, 16.371], [0.944, 2.743, 14.41], [4.314, 5.253, 13.464], [8.001, 0.452, 15.15], [6.417, 5.886, 14.757], [7.017, 8.801, 14.865], [8.824, 5.834, 19.631], [10.162, 9.191, 14.697], [0.559, 10.115, 10.717], [5.74, 0.825, 15.617], [5.203, 8.859, 20.597], [0.789, 6.623, 14.959], [1.759, 7.96, 16.711], [2.27, 3.936, 17.136], [5.334, 3.056, 13.101], [4.478, 9.753, 13.687], [7.599, 7.116, 15.285], [0.539, 6.224, 18.394], [7.045, 2.81, 19.327], [2.293, 2.743, 13.271], [8.928, 7.198, 13.679]]}, "run_times": ["melt and quench of 2 cells with the learned potential PET-MAD, 64 runs (166 atoms): 2,450 to 6,468 s each on 4 vCPUs (AMD EPYC, Intel Xeon).", "r²SCAN relaxation, 128 runs (166 atoms): 124 to 1,191 s each on 16 vCPUs (AMD EPYC, Intel Xeon).", "HSE06 single point, 4 runs (166 atoms): 526 to 824 s each on 16 vCPUs (AMD EPYC, Intel Xeon)."]}